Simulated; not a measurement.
{"material": "amorphous SiO₂/largely crystalline HfO₂ with an oxide layer of Sc", "family": "dipole layers between amorphous silica and largely crystalline hafnia", "design": {"dopant": "Sc", "codopant": null, "share": 50}, "added_cations_1e14_per_cm2": {"Sc": 7.26}, "method": "Learned potentials made this structure. NEP89 quenched the two films, and PET-MAD relaxed them, and then, with every mass set to 25 u, melted the middle of the stack at 5000 K, held it at 3200 K for 4.5 ps, cooled it to 1400 K in 9 ps and then to 100 K, and relaxed it. r²SCAN at 500 eV (PAW, Γ point, dipole correction) then relaxed it for up to 12 steps, towards 0.12 eV/Å. Atoms tagged 0 stayed where the potentials put them, and those tagged 2 moved as one body. The undoped stacks' and crystalline oxides' values were calculated beforehand in the DFT code, with the same PAW files. A threshold shift is the vacuum step of a blank, which is the same stack with a layer of HfO₂, less this stack's.", "check_against_measurements": "This method missed its check: for six elements, differences between mean shifts were 0.32 V off, where 0.25 was allowed and predicting no change gives 0.44. That supports a large change's direction, and not its size. The other quantities are unchecked. Measured with Sc alone, in other stacks: −0.05 V for a whole film of its oxide, with fixed charge taken out (Adachi et al., ECS Transactions 11(4), 157, 2007).", "limits": "There is no silicon channel, gate metal or fixed charge, and the layer was put at the interface by hand. The potentials have no explicit long-range electrostatics. PET-MAD's energies favour large dipoles more than r²SCAN's do, so it probably exaggerates differences between layers. The slab's free faces can set its gap. The melt's height is fixed by an assumed volume for each oxide, which the added thickness mostly repeats.", "note": "This is one small glass. Its step scatters from glass to glass by 0.6 to 1.2 V, depending on the layer, so only the mean of many is a prediction. A state's shares are as the DFT code divides it among the atoms, and another division would give other shares.", "zero_of_the_shifts": "The blank only adds HfO₂ to HfO₂, which should shift nothing, yet its vacuum step lies 0.26 ± 0.05 V from that of the stack with no layer, for an unknown cause. So the zero of these shifts is unsure by about that much, and those from the blank were mostly more negative than the measured ones. This layer's mean shift is negative from the blank and positive from the stack with no layer, so the calculation doesn't show which way it moves a threshold.", "threshold_shift_of_all_cells_V": {"mean": -0.062, "standard_error": 0.065, "cells": 127, "mean_from_the_stack_with_no_layer": 0.209}, "r2SCAN": {"vacuum_step_hafnia_less_silica_eV": -1.78, "slab_gap_eV": 4.072, "highest_filled_state_shares": {"Si": 0.01, "O": 0.94, "Hf": 0.01, "Sc": 0.03}, "lowest_empty_state_shares": {"Si": 0.0, "O": 0.39, "Hf": 0.59, "Sc": 0.02}, "threshold_shift_V": 0.237, "largest_force_left_eV_per_angstrom": 0.454, "dopants": {"Sc": {"effective_coordination_number": 4.84, "oxygen_bond_angstrom": 2.057, "share_of_its_oxygens_on_Si": 0.23, "share_of_its_oxygens_on_Hf": 0.77}}, "Si_O_Si_bridges": 44, "oxygens_on_one_Si": 8, "O_O_bonds": 0}, "structure_from_the_learned_potentials": {"cell_angstrom": [10.5, 10.5, 29.0], "elements": "Si O Si Si Si O O O O Si O O Si O O O O O Si O O Si O O Si Si O Si O Si O O O O Si O O Si O Si O O O Si Si O Si Si Si O Si O O O Si O O O O O O O O Si O O O O O Si O O Hf O Hf O O O O O O Hf O O O Hf Hf O Hf O O Hf Hf Hf O O Hf O Hf O O Hf Hf Hf O Hf O O O Hf O O Hf Hf Hf O O O O O O Hf O O Hf O O O O O O O O O O Hf O O Hf Hf O O O O O O O Sc Sc O O Sc Sc Sc O O O O O Sc O Sc O Sc", "tags": "00001001110001000001110011011001110110111000011011000011100110111100100022121212221221212222211121112112212222112212212112211122222111111211111111111111111111111111", "positions_angstrom": [[8.664, 9.329, 6.405], [10.185, 8.838, 6.344], [7.684, 6.596, 6.258], [7.259, 2.282, 8.684], [7.774, 8.747, 11.795], [2.057, 10.131, 6.326], [5.978, 1.662, 7.89], [2.364, 5.684, 11.423], [3.85, 9.625, 12.652], [2.741, 2.344, 9.294], [9.453, 3.037, 5.411], [3.985, 9.291, 7.801], [4.941, 5.082, 6.431], [10.134, 10.15, 9.882], [10.035, 4.465, 7.66], [1.264, 8.725, 8.39], [8.048, 9.364, 7.925], [1.68, 3.224, 8.458], [7.469, 8.053, 8.725], [6.186, 8.992, 12.271], [3.665, 7.461, 9.989], [5.362, 2.211, 13.095], [6.226, 5.941, 5.915], [8.746, 0.332, 5.795], [5.207, 4.322, 9.342], [3.872, 6.324, 11.133], [8.416, 2.32, 7.569], [9.195, 0.692, 10.748], [4.114, 3.158, 9.471], [5.539, 1.998, 6.345], [4.389, 0.881, 6.074], [1.645, 8.495, 13.406], [0.387, 7.53, 10.516], [8.018, 1.433, 9.878], [3.386, 0.126, 7.116], [2.146, 1.992, 10.74], [0.366, 4.974, 10.069], [2.026, 5.938, 6.279], [8.447, 10.219, 11.819], [5.084, 10.086, 11.691], [6.705, 3.684, 9.296], [6.88, 1.986, 5.422], [7.811, 8.13, 5.657], [4.512, 8.522, 9.103], [0.859, 4.606, 8.574], [10.152, 1.762, 11.533], [1.208, 1.944, 12.077], [1.22, 8.806, 6.768], [0.712, 6.093, 11.208], [5.015, 5.331, 10.579], [9.922, 4.499, 6.032], [8.8, 5.603, 5.636], [1.813, 5.718, 7.88], [5.887, 7.891, 8.584], [2.203, 9.662, 12.497], [1.509, 3.192, 13.072], [8.248, 7.696, 12.849], [4.932, 5.23, 8.035], [3.539, 5.602, 5.813], [1.961, 9.509, 10.886], [1.595, 0.599, 12.906], [0.9, 5.006, 5.515], [4.87, 9.746, 10.14], [0.783, 8.986, 9.91], [7.841, 8.15, 10.278], [5.525, 9.2, 15.593], [4.967, 3.49, 6.121], [1.839, 7.519, 6.026], [5.545, 1.1, 11.879], [8.409, 1.913, 5.998], [7.998, 6.759, 7.873], [3.024, 1.074, 8.359], [6.188, 5.279, 22.063], [7.3, 3.53, 21.772], [1.783, 1.005, 17.933], [10.021, 0.027, 21.575], [6.493, 6.52, 14.885], [7.63, 1.78, 23.586], [0.412, 4.7, 17.582], [4.822, 1.777, 23.538], [10.02, 3.522, 21.571], [3.524, 0.027, 23.161], [9.256, 4.486, 14.802], [2.052, 0.026, 21.769], [7.302, 0.032, 21.773], [1.633, 6.351, 18.517], [0.936, 1.776, 22.052], [3.213, 5.198, 19.278], [0.938, 8.777, 22.054], [2.38, 8.778, 23.584], [2.379, 1.779, 23.578], [8.776, 3.527, 23.159], [0.938, 5.276, 22.053], [7.054, 3.76, 18.652], [5.081, 3.802, 17.855], [5.88, 8.672, 19.967], [6.189, 8.781, 22.061], [2.879, 10.349, 16.643], [5.503, 5.424, 16.191], [5.34, 7.084, 17.507], [4.772, 0.03, 21.578], [3.584, 8.474, 16.897], [10.242, 3.618, 19.32], [8.775, 0.029, 23.161], [7.632, 5.278, 23.589], [0.422, 3.777, 15.747], [10.074, 1.778, 23.531], [4.822, 5.278, 23.537], [2.05, 7.027, 21.771], [6.186, 1.78, 22.062], [4.327, 3.32, 12.527], [3.114, 7.789, 18.823], [3.524, 7.026, 23.163], [3.522, 3.527, 23.161], [8.652, 0.87, 17.215], [10.019, 7.026, 21.571], [4.822, 8.776, 23.534], [8.364, 9.525, 16.354], [2.379, 5.277, 23.583], [1.636, 2.462, 16.744], [0.934, 2.037, 19.691], [8.778, 7.027, 23.162], [7.632, 8.783, 23.588], [4.305, 4.478, 15.002], [4.154, 3.428, 19.521], [3.621, 1.473, 19.055], [4.771, 7.027, 21.578], [10.074, 5.275, 23.528], [4.771, 3.527, 21.579], [2.051, 3.529, 21.766], [10.074, 8.772, 23.53], [10.043, 7.336, 15.356], [0.034, 10.452, 17.654], [6.051, 2.134, 19.857], [6.85, 1.561, 16.38], [6.801, 8.779, 17.376], [0.174, 7.659, 18.956], [7.3, 7.03, 21.778], [5.445, 0.169, 19.49], [3.106, 4.533, 13.431], [8.551, 4.898, 19.422], [8.682, 2.479, 18.596], [0.644, 5.323, 20.023], [8.228, 7.584, 18.106], [7.197, 4.425, 16.728], [7.281, 10.426, 18.564], [6.775, 2.824, 13.559], [9.042, 6.343, 13.989], [5.255, 7.822, 14.028], [4.95, 9.824, 17.827], [5.926, 5.104, 19.926], [7.798, 3.101, 15.183], [4.758, 6.841, 19.514], [5.02, 0.661, 15.982], [4.24, 6.51, 12.702], [9.493, 2.171, 15.893], [4.648, 1.414, 14.315], [1.674, 5.112, 14.881], [3.675, 7.324, 15.241], [9.996, 8.419, 17.083], [1.632, 7.616, 16.803], [1.497, 7.146, 14.802], [0.057, 5.996, 12.652], [9.056, 6.783, 19.709]]}, "structure_after_r2SCAN": {"cell_angstrom": [10.5, 10.5, 29.0], "elements": "Si O Si Si Si O O O O Si O O Si O O O O O Si O O Si O O Si Si O Si O Si O O O O Si O O Si O Si O O O Si Si O Si Si Si O Si O O O Si O O O O O O O O Si O O O O O Si O O Hf O Hf O O O O O O Hf O O O Hf Hf O Hf O O Hf Hf Hf O O Hf O Hf O O Hf Hf Hf O Hf O O O Hf O O Hf Hf Hf O O O O O O Hf O O Hf O O O O O O O O O O Hf O O Hf Hf O O O O O O O Sc Sc O O Sc Sc Sc O O O O O Sc O Sc O Sc", "tags": "00001001110001000001110011011001110110111000011011000011100110111100100022121212221221212222211121112112212222112212212112211122222111111211111111111111111111111111", "positions_angstrom": [[8.664, 9.329, 6.405], [10.185, 8.838, 6.344], [7.684, 6.596, 6.258], [7.259, 2.282, 8.684], [7.736, 8.753, 11.76], [2.057, 10.131, 6.326], [5.978, 1.662, 7.89], [2.38, 5.775, 11.437], [3.844, 9.808, 12.551], [2.742, 2.343, 9.295], [9.453, 3.037, 5.411], [3.985, 9.291, 7.801], [4.941, 5.082, 6.431], [10.108, 10.157, 9.834], [10.035, 4.465, 7.66], [1.264, 8.725, 8.39], [8.048, 9.364, 7.925], [1.68, 3.224, 8.458], [7.469, 8.053, 8.725], [6.158, 9.068, 12.142], [3.653, 7.476, 9.97], [5.417, 2.259, 12.92], [6.226, 5.941, 5.915], [8.746, 0.332, 5.795], [5.212, 4.299, 9.317], [3.895, 6.326, 11.07], [8.416, 2.32, 7.569], [9.178, 0.676, 10.722], [4.119, 3.145, 9.454], [5.539, 1.998, 6.345], [4.389, 0.881, 6.074], [1.811, 8.432, 13.309], [0.375, 7.555, 10.511], [7.988, 1.399, 9.87], [3.386, 0.126, 7.116], [2.131, 2.023, 10.755], [0.393, 4.988, 10.077], [2.026, 5.938, 6.279], [8.505, 10.172, 11.829], [5.078, 10.182, 11.592], [6.717, 3.685, 9.288], [6.88, 1.986, 5.422], [7.811, 8.13, 5.657], [4.512, 8.522, 9.103], [0.859, 4.606, 8.574], [10.123, 1.766, 11.487], [1.163, 1.905, 12.062], [1.22, 8.806, 6.768], [0.738, 6.126, 11.193], [5.022, 5.326, 10.528], [9.922, 4.499, 6.032], [8.8, 5.603, 5.636], [1.813, 5.718, 7.88], [5.887, 7.891, 8.584], [2.233, 9.68, 12.429], [1.403, 3.08, 13.166], [7.962, 7.657, 12.88], [4.932, 5.23, 8.035], [3.539, 5.602, 5.813], [1.946, 9.549, 10.828], [1.5, 0.544, 12.882], [0.9, 5.006, 5.515], [4.845, 9.786, 10.066], [0.759, 9.004, 9.886], [7.882, 8.121, 10.27], [5.822, 9.036, 15.291], [4.967, 3.49, 6.121], [1.839, 7.519, 6.026], [5.587, 1.187, 11.671], [8.409, 1.913, 5.998], [7.998, 6.759, 7.873], [3.024, 1.074, 8.359], [6.459, 5.14, 21.712], [7.571, 3.39, 21.422], [2.015, 0.833, 17.586], [10.292, -0.112, 21.224], [6.872, 6.132, 14.678], [7.901, 1.641, 23.236], [0.697, 4.534, 17.21], [5.092, 1.638, 23.188], [10.291, 3.383, 21.22], [3.795, -0.113, 22.811], [9.441, 4.305, 14.498], [2.322, -0.113, 21.419], [7.572, -0.108, 21.423], [1.852, 6.086, 18.039], [1.207, 1.637, 21.701], [3.488, 5.033, 18.835], [1.209, 8.637, 21.704], [2.65, 8.638, 23.234], [2.65, 1.64, 23.227], [9.047, 3.388, 22.809], [1.209, 5.136, 21.702], [7.355, 3.572, 18.391], [5.383, 3.611, 17.55], [6.113, 8.553, 19.626], [6.46, 8.642, 21.71], [3.132, 10.198, 16.267], [5.734, 5.268, 16.087], [5.714, 6.957, 17.307], [5.043, -0.11, 21.228], [3.804, 8.274, 16.514], [10.56, 3.474, 18.878], [9.046, -0.11, 22.811], [7.903, 5.139, 23.238], [0.629, 3.441, 15.126], [10.344, 1.638, 23.181], [5.093, 5.139, 23.187], [2.321, 6.887, 21.42], [6.456, 1.641, 21.712], [4.309, 3.341, 12.43], [3.344, 7.579, 18.363], [3.795, 6.887, 22.812], [3.793, 3.387, 22.811], [8.884, 0.719, 16.85], [10.29, 6.886, 21.22], [5.093, 8.637, 23.184], [8.586, 9.37, 16.087], [2.65, 5.137, 23.233], [1.748, 2.275, 16.425], [1.246, 1.902, 19.337], [9.049, 6.888, 22.812], [7.903, 8.644, 23.238], [4.584, 4.18, 14.964], [4.414, 3.289, 19.189], [3.9, 1.332, 18.677], [5.042, 6.888, 21.228], [10.345, 5.136, 23.177], [5.042, 3.388, 21.229], [2.322, 3.389, 21.416], [10.345, 8.633, 23.18], [9.942, 7.146, 15.194], [0.265, 10.312, 17.357], [6.307, 1.994, 19.54], [7.071, 1.418, 16.057], [7.049, 8.65, 17.181], [0.487, 7.451, 18.592], [7.571, 6.891, 21.428], [5.644, 0.045, 19.143], [3.465, 4.708, 13.514], [8.853, 4.702, 19.137], [8.984, 2.311, 18.223], [0.949, 5.162, 19.662], [8.499, 7.517, 17.928], [7.496, 4.272, 16.515], [7.481, 10.354, 18.244], [6.849, 2.875, 13.305], [8.846, 6.144, 13.921], [5.784, 7.609, 13.857], [5.143, 9.632, 17.51], [6.175, 4.958, 19.586], [7.94, 2.964, 14.905], [4.976, 6.709, 19.188], [5.247, 0.488, 15.706], [4.406, 6.484, 12.603], [9.667, 1.934, 15.428], [4.8, 1.386, 14.135], [1.874, 5.057, 14.712], [4.289, 6.84, 15.14], [10.233, 8.306, 16.856], [1.812, 7.487, 16.334], [1.224, 6.947, 14.419], [0.074, 6.093, 12.651], [9.382, 6.578, 19.392]]}, "run_times": ["melt and quench of 2 cells with the learned potential PET-MAD, 64 runs (164 atoms): 3,988 to 5,623 s each on 4 vCPUs (AMD EPYC).", "r²SCAN relaxation, 127 runs (164 atoms): 100 to 1,087 s each on 16 vCPUs (AMD EPYC, Intel Xeon).", "HSE06 single point, 4 runs (164 atoms): 388 to 533 s each on 16 vCPUs (AMD EPYC)."]}